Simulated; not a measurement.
{"formula": "BaWO4", "space_group": "I4_1/a", "property": "the gap, split-off energies, and Rashba and valley splittings of an insulator", "method": {"name": "a study of the band edges with spin–orbit coupling, starting from the crystal as relaxed in r²SCAN", "program": "dft", "settings": {"functional": "r2SCAN"}, "run_in": "r²SCAN with spin–orbit coupling", "as_run": ["The DFT code calculated the crystal again in r²SCAN with spin–orbit coupling, self-consistently and with no atom moved."], "in_general": "The DFT code finds the band edges self-consistently with spin–orbit coupling, on the ground state's structure. A Rashba or other linear coefficient is half the slope at which the spins' branches part, from where time reversal joins them. In r²SCAN, split-off energies lie typically 5% under the measurements in Carrier and Wei (arXiv:cond-mat/0403409). One giant Rashba splitting matches Sakano's photoemission (arXiv:1205.3005). The gaps are too narrow. The DFT code gives the levels and spins. Our own scripts take their differences and slopes, and take the crystal field out of a split-off energy by Hopfield's model."}, "notes": ["The DFT code calculated the crystal again in r²SCAN with spin–orbit coupling, self-consistently and with no atom moved.", "The crystal has an inversion, which with time reversal keeps every level twofold, so no band's spins are split."], "structure": {"origin_choice": 2, "cell": {"a": 5.644, "c": 12.687}, "sites": [["Ba", "4a", 0, 0.25, 0.125], ["W", "4b", 0, 0.25, 0.625], ["O", "16f", 0.125, 0.0196, 0.7036]], "relaxed_in": "r²SCAN", "starting_structure": "a calculated one from the Materials Project"}, "values": {"band_gap_with_spin–orbit_coupling_in_r²SCAN_in_eV": 5.2, "split-off_energy_of_the_valence_edge_in_r²SCAN_in_eV": null, "spin_splitting_at_the_valence_edge_in_r²SCAN_in_meV": 0, "linear_coefficient_of_the_valence_edge's_spin_splitting_in_r²SCAN_in_eV_Å": 0, "share_of_Rashba's_pattern_in_the_valence_edge's_spins_in_r²SCAN_in_%": 0, "share_of_the_valence_edge's_spins_on_one_axis_in_r²SCAN_in_%": null, "overall_share_of_the_valence_edge's_spins_on_one_axis_in_r²SCAN_in_%": null, "split-off_energy_of_the_conduction_edge_in_r²SCAN_in_eV": null, "spin_splitting_at_the_conduction_edge_in_r²SCAN_in_meV": 0, "linear_coefficient_of_the_conduction_edge's_spin_splitting_in_r²SCAN_in_eV_Å": 0, "share_of_Rashba's_pattern_in_the_conduction_edge's_spins_in_r²SCAN_in_%": 0, "share_of_the_conduction_edge's_spins_on_one_axis_in_r²SCAN_in_%": null, "overall_share_of_the_conduction_edge's_spins_on_one_axis_in_r²SCAN_in_%": null, "valley_splitting_of_the_valence_edge_in_r²SCAN_in_meV": 0}, "notes_on_the_results": {"notes": ["Band gap with the coupling: 5.20 eV, indirect, from Γ to a point near k = (0.01, 0, 0.99), against 5.25 eV without it. At the valence edge's k-point the direct gap is only 39 meV wider. Here k is in the reciprocal axes of the conventional cell.", "Without the coupling, neither edge is a threefold level that lies clear of the other bands, so no split-off energy is given."]}, "run_times": {"this_calculation": ["r²SCAN+SOC single point with band energies (12 atoms, 4×4×4 k-mesh, with a search for the band edges over many further k-points): 51 s on 16 vCPUs (AMD EPYC)."]}}